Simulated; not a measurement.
{"formula": "C", "crystal": "diamond", "space_group": "Fd-3m", "property": "how much a point defect lowers the lattice thermal conductivity", "of": {"defect": "Sc on C's site", "site": "8a (0.125, 0.125, 0.125)", "charge": 1, "unpaired_electrons": 0, "guest's_distance_from_that_site_in_r²SCAN_Å": 0.43, "masses_amu": {"Sc": 45.0, "C": 12.0}, "1e20_per_cm3_as_percent_of_the_atoms": 0.056}, "series": ["Defects on C's site in diamond, at a charge of +1, as scatterers of heat", "Sc on C's site in diamond, at each charge, as a scatterer of heat", "Sc on C's site in different crystals, at a charge of +1, as a scatterer of heat"], "method": {"programs": "VASP 6.6.1 for the forces, phono3py 4.13 for three-phonon scattering and the Boltzmann equation, FourPhonon 1.3 for four-phonon scattering, and our own scripts for the sum over the three lowest branches, isotope scattering (by Tamura's formula), relaxations, force constants and T-matrix", "steps": ["The defect's spin and starting structure were taken from a separate search of ours in VASP, among several structures. By that search's energies in r²SCAN, set against HSE06's band edges, this is its stable charge for Fermi levels from 0.03 to 0.91 eV above the valence-band top, in a gap of 5.3 eV.", "It was relaxed in r²SCAN in supercells of 64 and 216 sites, and from r²SCAN's structure in HSE06 and in PBEsol in 64, each at that method's own lattice constants, in a uniform background charge. Since one k-point can distort a defect in the small supercell, r²SCAN relaxed it there with 4 symmetric ones, and the force that one alone then leaves was taken out of the other two methods' relaxations. Its distances and stretching constants are given for the large supercell in r²SCAN, and for the small one in the other two.", "In each of those, force constants were calculated for the guest and its first neighbours, and for any far-moved or spin-bearing atoms and their neighbours, by moves of ±0.02 Å, with symmetry used for equivalent atoms. In r²SCAN's small supercell that was done for the nearest 19 atoms, out to about the second neighbours, and every method takes the outer ones' part from there. HSE06 and PBEsol take the change from the small supercell to the large one from r²SCAN. Further out, to about 7 Å, the change in the force constants comes from the defect's strain and the pure crystal's third-order constants.", "Each phonon's rate of scattering is the T-matrix's, which holds to all orders for one defect in an endless crystal (after Mingo and others, 2010). It's averaged over the defect's orientations, multiplied by the concentration, and added to the phonon's other rates. A rate that is given for a frequency is a weighted mean over the phonons within about 12% of it, each scaled to it as the fourth power (or within about 20% and as the square, for the pure crystal's). So near a sharp resonance it can be far from the rate at that very frequency. Mass and bonds interfere, so their separate parts don't add up to the whole. A resonance here is a frequency at which one scattering channel's phase shift rises through an odd multiple of π/2, where that channel scatters as strongly as it can. It may be sharp or very broad, and is counted only if the shift goes on by at least 0.1π before it falls back. The shifts are found with the crystal's spectrum smoothed over about 0.2% of its highest frequency, so a resonance that needs a sharper feature of that spectrum, such as a flat band's edge, isn't counted. In 200 tests on coarser grids of frequencies and wavevectors, 96% gave the same result within 3%. In the others the lowest resonance moved by up to 60%, or was found on only one grid.", "The pure crystal was relaxed in each method, at 0 K and with no thermal expansion. HSE06's was relaxed in r²SCAN with the hybrid's change in the forces and stress added, as found in a supercell of 64 atoms.", "Its harmonic force constants come from moving each atom by ±0.02 Å, in r²SCAN in a supercell of 216 atoms. HSE06's and PBEsol's are those, plus the method's own difference from r²SCAN in 64 atoms. Each supercell has one k-point, away from Γ, and a cutoff of 420 eV.", "Its third- and fourth-order constants were fitted to the forces in small, randomly shaken supercells, in r²SCAN and in PBEsol. HSE06 has no fit of its own. It takes r²SCAN's, with the third order multiplied by 1.06, the ratio of the two methods' cubic forces in one shaken supercell.", "The conductivity is the lattice's alone, with three-phonon, four-phonon and natural isotope scattering, and is a mean over directions unless one is named. Relaxation times were summed over a mesh of 29,791 wavevectors, except in the three lowest branches, which our own script summed over 6,000 distinct ones that crowd towards Γ. There the three- and four-phonon rates are interpolated, with the three-phonon ones near Γ calculated on meshes two and four times as fine. For longer waves than were calculated, both are taken to fall as the square of the frequency. What the full solution of the Boltzmann equation adds to the relaxation times' result was taken from a mesh of 9,261 wavevectors, and the tunnelling between branches was added."], "known_error": "This method missed our pass mark against measurements at 300 K. For 11 impurities that give few free carriers, r²SCAN's added thermal resistivity is typically off by a factor of 1.6, either way, where the mark was 1.5. The worst three are off by 2.5 to 3, and the conductivity itself typically by 22%. Of 21 pairs of their samples that differ clearly, 15 are in the right order. A twelfth impurity gave no result. It's much worse for dopants that give free carriers. For five in Si, 3C-SiC and GaN, the measured added resistivity is typically four times r²SCAN's, and can be far more, probably because the carriers' own scattering is left out. So these values aren't those of a crystal with that many free carriers. The change in the force constants is cut off beyond the nearest atoms, in every method alike. Against r²SCAN's own forces for a frozen sound wave, on ten dopants, that put the bonds' part of the scattering off by about 10% in the middle of the acoustic band, and by a typical factor of 1.5 (2.7 at worst) at the lowest frequencies tested, either way. Against published calculations of 12 defects, r²SCAN's added resistivity is within 40% for nine. For three shallow dopants it's about two to four times smaller than theirs, which we haven't explained."}, "results": {"r²SCAN": {"mean_conductivity_at_300_K_without_free_carriers_W_per_m_K": {"pure": 2250, "1e17 per cm³": 2230, "1e18 per cm³": 2050, "1e19 per cm³": 1310, "1e20 per cm³": 448, "1e21 per cm³": 139}, "defects_per_cm3_that_lower_it_by": {"a tenth": 1.1e+18, "half": 1.5e+19}, "with_1e20_defects_per_cm3": {"fall_at_300_K_percent": 80, "added_thermal_resistivity_at_300_K_m_K_per_kW": 1.8, "conductivity_at_300_K_with_part_of_the_scattering_W_per_m_K": {"the change of mass alone": 693, "the change of the bonds alone": 535}, "other_conductivities_W_per_m_K": {"at 200 K": {"pure": 4770, "with_defects": 749}, "at 400 K": {"pure": 1540, "with_defects": 391}, "at 600 K": {"pure": 964, "with_defects": 347}, "with boundaries that limit free paths to 20 nm, at 300 K": {"pure": 77.9, "with_defects": 58.3}, "with boundaries that limit free paths to 100 nm, at 300 K": {"pure": 314, "with_defects": 143}, "with boundaries that limit free paths to 1000 nm, at 300 K": {"pure": 1220, "with_defects": 253}}, "below_which_half_of_the_heat_is_carried_by_relaxation_times_at_300_K": {"frequency_THz": {"pure": 14}, "free_path_nm": {"pure": 500}}, "mean_scattering_rates_of_phonons_at_300_K_per_ns": {"4 THz": {"by_the_defects": 150, "by_their_mass_alone": 0.38, "by_their_bonds_alone": 0.95, "in_the_pure_crystal": 4.3}, "6 THz": {"by_the_defects": 12, "by_their_mass_alone": 2.6, "by_their_bonds_alone": 10, "in_the_pure_crystal": 8.7}, "8 THz": {"by_the_defects": 180, "by_their_mass_alone": 13, "by_their_bonds_alone": 35, "in_the_pure_crystal": 13}, "12 THz": {"by_the_defects": 120, "by_their_mass_alone": 260, "by_their_bonds_alone": 170, "in_the_pure_crystal": 19}, "16 THz": {"by_the_defects": 170, "by_their_mass_alone": 110, "by_their_bonds_alone": 200, "in_the_pure_crystal": 21}, "24 THz": {"by_the_defects": 150, "by_their_mass_alone": 72, "by_their_bonds_alone": 140, "in_the_pure_crystal": 40}}}, "lowest_resonance": {"frequency_THz": 4.1}, "the_guest's_neighbours": [{"to": "2 C", "distance_Å": 1.84, "stretching_constant_eV_per_Å2": 25.0}, {"to": "2 C", "distance_Å": 1.99, "stretching_constant_eV_per_Å2": 19.4}], "C's_neighbours_in_the_pure_crystal": [{"to": "4 C", "distance_Å": 1.54, "stretching_constant_eV_per_Å2": 13.8}], "principal_stiffnesses_against_moving_that_atom_alone_eV_per_Å2": {"Sc": [16.0, 31.1, 59.7], "C in the pure crystal": [46.2, 46.2, 46.2]}}, "HSE06": {"mean_conductivity_at_300_K_without_free_carriers_W_per_m_K": {"pure": 2510, "1e17 per cm³": 2480, "1e18 per cm³": 2280, "1e19 per cm³": 1440, "1e20 per cm³": 492, "1e21 per cm³": 156}, "defects_per_cm3_that_lower_it_by": {"a tenth": 1.1e+18, "half": 1.5e+19}, "with_1e20_defects_per_cm3": {"fall_at_300_K_percent": 80, "added_thermal_resistivity_at_300_K_m_K_per_kW": 1.6, "conductivity_at_300_K_with_part_of_the_scattering_W_per_m_K": {"the change of mass alone": 776, "the change of the bonds alone": 610}, "other_conductivities_W_per_m_K": {"at 200 K": {"pure": 5440, "with_defects": 845}, "at 400 K": {"pure": 1700, "with_defects": 424}, "at 600 K": {"pure": 1060, "with_defects": 377}, "with boundaries that limit free paths to 20 nm, at 300 K": {"pure": 79.3, "with_defects": 59.5}, "with boundaries that limit free paths to 100 nm, at 300 K": {"pure": 323, "with_defects": 147}, "with boundaries that limit free paths to 1000 nm, at 300 K": {"pure": 1300, "with_defects": 263}}, "below_which_half_of_the_heat_is_carried_by_relaxation_times_at_300_K": {"frequency_THz": {"pure": 14}, "free_path_nm": {"pure": 580}}, "mean_scattering_rates_of_phonons_at_300_K_per_ns": {"4 THz": {"by_the_defects": 20, "by_their_mass_alone": 0.36, "by_their_bonds_alone": 0.84, "in_the_pure_crystal": 3.3}, "6 THz": {"by_the_defects": 12, "by_their_mass_alone": 2.4, "by_their_bonds_alone": 5.8, "in_the_pure_crystal": 6.9}, "8 THz": {"by_the_defects": 130, "by_their_mass_alone": 12, "by_their_bonds_alone": 110, "in_the_pure_crystal": 11}, "12 THz": {"by_the_defects": 120, "by_their_mass_alone": 240, "by_their_bonds_alone": 170, "in_the_pure_crystal": 17}, "16 THz": {"by_the_defects": 170, "by_their_mass_alone": 120, "by_their_bonds_alone": 200, "in_the_pure_crystal": 19}, "24 THz": {"by_the_defects": 150, "by_their_mass_alone": 71, "by_their_bonds_alone": 140, "in_the_pure_crystal": 38}}}, "lowest_resonance": {"frequency_THz": 4.5}, "the_guest's_neighbours": [{"to": "2 C", "distance_Å": 1.82, "stretching_constant_eV_per_Å2": 26.3}, {"to": "2 C", "distance_Å": 1.99, "stretching_constant_eV_per_Å2": 20.1}], "C's_neighbours_in_the_pure_crystal": [{"to": "4 C", "distance_Å": 1.53, "stretching_constant_eV_per_Å2": 15.6}], "principal_stiffnesses_against_moving_that_atom_alone_eV_per_Å2": {"Sc": [16.6, 32.7, 62.5], "C in the pure crystal": [48.9, 48.9, 48.9]}}, "PBEsol": {"no_result": "Relaxed in PBEsol with one k-point, it left r²SCAN's structure, so it was relaxed again with 4 symmetric ones. Its force constants, which have one k-point, then leave a distortion unstable, along which it gains under 1 meV with the symmetric ones. So that is probably the single k-point's doing, and no harmonic scattering rates can be given."}}, "agreement": "At 300 K, 1e20 of these defects per cm³ lower the mean conductivity by 80% in r²SCAN and 80% in HSE06. So the methods agree closely on the added resistivity, whose largest value is 1.09 times the smallest. Beside that of the C that it replaces, the guest's mean stiffness is 23% lower in r²SCAN and 24% lower in HSE06. In r²SCAN and HSE06 the changes of mass and of the bonds scatter about equally. The lowest resonance is at 4.1 THz in r²SCAN and 4.5 THz in HSE06.", "structure": {"host": {"cell_in_Å": {"r²SCAN": {"a": 3.561}, "HSE06": {"a": 3.543}, "PBEsol": {"a": 3.555}}, "sites_in_r²SCAN": [["C", "8a", 0.125, 0.125, 0.125]], "origin_choice": 2, "starting_structure": "a measured one from the Crystallography Open Database"}, "the_guest's_place_in_r²SCAN_as_fractions_of_the_cell": [0.005, 0.125, 0.125], "nearby_atoms_in_r²SCAN_in_Å_from_the_guest_with_x_along_a_and_y_in_the_plane_of_a_and_b": [["Sc", 0.0, 0.0, 0.0], ["C", -0.67, 1.21, 1.21], ["C", -0.67, -1.21, -1.21], ["C", 1.43, -0.98, 0.98], ["C", 1.43, 0.98, -0.98], ["C", -1.38, -1.84, -0.04], ["C", -1.38, 0.04, 1.84], ["C", -1.38, -0.04, -1.84], ["C", -1.38, 1.84, 0.04], ["C", -2.25, -0.88, 0.88], ["C", -2.25, 0.88, -0.88], ["C", 0.45, 1.79, -1.79], ["C", 0.45, -1.79, 1.79], ["C", 0.44, 1.86, 1.86], ["C", 0.44, -1.86, -1.86]]}, "notes": {"on all the methods": ["These values are for this defect alone, spread at random, with no clusters or precipitates. The higher concentrations may be far more than the crystal can dissolve.", "A charged defect comes with free carriers or with other defects that balance its charge, and their own scattering is left out, as is any heat that carriers conduct. For a shallow dopant, the free carriers can scatter more than the dopant does.", "Spin–orbit coupling is left out.", "In r²SCAN, the added resistivity at 1e20 per cm³ changes by 1.2% without the finest mesh of wavevectors, by relaxation times, and by 1.8% if the second neighbours' own force constants come from the strain alone.", "The pure crystal's own force constants and scattering rates were calculated once beforehand, in 65 core-hours, which the runs below leave out.", "VASP prints its BRMIX warning once in a charged cell's first, rough run, since that starts from neutral atoms' density. That one is harmless."], "on r²SCAN": ["Left free, it lost some of the symmetry of r²SCAN's structure in the small supercell, but gained only 3 meV by that. The single k-point lacks that symmetry too and is the likely cause, so it was relaxed again with the symmetry held, and that is the structure used."], "on HSE06": ["Left free, it lost some of the symmetry of r²SCAN's structure in the small supercell, but gained only 1 meV by that. The single k-point lacks that symmetry too and is the likely cause, so it was relaxed again with the symmetry held, and that is the structure used."]}, "run_times": ["r²SCAN relaxation in VASP (64 atoms): 344 s on 32 vCPUs (AMD EPYC).", "r²SCAN relaxation in VASP, 3 runs (64 to 216 atoms): 29 to 906 s each on 16 vCPUs (AMD EPYC).", "r²SCAN force constants in VASP, 8 runs (64 to 216 atoms): 683 to 1,825 s each on 16 vCPUs (AMD EPYC, Intel Xeon).", "the change in the force constants, and the supercell's stability, 9 runs: 1 to 3 s each on 4 vCPUs (AMD EPYC, Intel Xeon).", "the T-matrix, and the Boltzmann equation in phono3py, 2 runs: 295 to 306 s each on 16 vCPUs (Intel Xeon).", "the scattering's phase shifts, for any resonances, 2 runs: 73 to 84 s each on 16 vCPUs (Intel Xeon).", "HSE06 relaxation in VASP, 2 runs (64 atoms): 217 to 271 s each on 16 vCPUs (AMD EPYC).", "HSE06 force constants in VASP, 2 runs (64 atoms): 2,121 to 2,133 s each on 16 vCPUs (AMD EPYC, Intel Xeon).", "PBEsol relaxation in VASP, 5 runs (64 atoms): 18 to 242 s each on 16 vCPUs (AMD EPYC, Intel Xeon).", "PBEsol force constants in VASP, 3 runs (64 atoms): 287 to 647 s each on 16 vCPUs (AMD EPYC, Intel Xeon).", "PBEsol relaxation in VASP, 3 runs (64 atoms): 76 to 285 s each on 32 vCPUs (AMD EPYC, Intel Xeon)."]}